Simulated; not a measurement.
{"formula": "Rh2CrGe", "space_group": "I4/mmm", "property": "orbital make-up of the electronic states", "method": {"name": "r²SCAN, with Löwdin's projections of the states", "program": "our DFT code", "known_error": "In our tests on 61 crystals, our DFT code and VASP agreed within 0.05 eV on a centre and 1 point on a share nine times in ten, but another choice of orbitals often changes a share by 10 to 60% of itself, and typically moves a centre by 0.1 eV, or by 0.3 for an early metal's d and 0.7 for a metal's p."}, "notes": ["Our DFT code projects the states on free atoms' orbitals, made orthogonal by Löwdin's method, and our own script averages over energy, so counts and shares are approximate.", "A shell's centre is the mean energy of the middle 80% of its filled states, over all its element's atoms, and its marks are the means around their 10% and 90% points. Its count includes its share of the bonds, so a formally empty shell has one too.", "Energies are from the Fermi level, and states are counted down to −12 eV, or −17 for Cr 3d, Ge 4s and Ge 4p. A shell may have gaps between its marks, so its centre is a mean and needn't be a level. Weight in a distant band can pull a mark far out, and the centre too.", "Densities of states are of both spins, and are converged to about 5%, except beside narrow peaks and in dips. Those at the Fermi level are averaged over about 0.1 eV, so beside a steep edge they take in its tail.", "The rest of the states lies in shells that aren't named, such as most elements' outer s, or in no orbital, as between the atoms. Most metals' empty p shells aren't projected on, so their neighbours' counts and shares take in part of that weight.", "The remaining notes are on the crystal's structure and ground state.", "r²SCAN can give a metal moments that are too large, or that the real one lacks, and can choose the wrong order."], "structure": {"cell": {"a": 3.938, "c": 7.015}, "sites": [["Rh", "4d", 0, 0.5, 0.25], ["Cr", "2a", 0, 0, 0], ["Ge", "2b", 0, 0, 0.5]], "relaxed_in": "r²SCAN", "starting_structure": "a calculated one from the Alexandria database"}, "values": {"filled_shells": {"Rh 4d": {"electrons_per_atom": 8.4, "centre_eV": -3.11, "lower_mark_eV": -5.4, "upper_mark_eV": -1.2}, "Cr 3d": {"electrons_per_atom": 4.9, "centre_eV": -2.3, "lower_mark_eV": -5.0, "upper_mark_eV": -0.7}, "Ge 4s": {"electrons_per_atom": 1.4, "centre_eV": -9.79, "lower_mark_eV": -11.0, "upper_mark_eV": -3.3}, "Ge 4p": {"electrons_per_atom": 2.8, "centre_eV": -4.57, "lower_mark_eV": -6.4, "upper_mark_eV": -1.3}}, "states_at_the_fermi_level_per_eV_per_atom": 0.37, "mean_states_per_eV_per_atom_in_ranges_from_the_fermi_level": {"−1.5 to 0 eV": 0.8, "−0.3 to 0 eV": 0.28, "0 to 0.3 eV": 0.47, "0 to 1.5 eV": 0.59}, "shares_at_the_fermi_level_percent": {"Rh 4d": 47, "Cr 3d": 41, "Ge 4p": 7, "the rest": 4}, "states_at_the_fermi_level_per_eV_per_atom_of_its_element": {"Rh 4d": 0.35, "Cr 3d": 0.61, "Ge 4s": 0.004, "Ge 4p": 0.11}}, "ground_state": {"method": "r²SCAN", "program": "our DFT code", "energy_above_hull_meV_per_atom": 0, "magnetic_order": "antiferromagnetic"}, "notes_on_the_results": {"notes": ["Within 1.5 eV of the Fermi level the density of states, per eV and atom and averaged over about 0.1 eV, is highest (1.40) at −1.05 eV. Within 1.5 eV of the Fermi level it is lowest (0.24) at +0.70 eV."]}, "run_times": {"this_property": ["Our DFT code, r²SCAN single point with density of states (8 atoms, 405 k-points, 2,890-point k-mesh for the density of states, spin-polarised): 17 s on 16 vCPUs (AMD EPYC)."]}}